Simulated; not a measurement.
{"formula": "Cs3La(AsO4)2", "space_group": "P-3m1", "property": "refractive index and optical absorption", "method": {"name": "r²SCAN by independent particles, moved to HSE06's gap, without excitons, local fields, phonons or spin–orbit coupling", "program": "dft", "known_error": "In our tests on 54 crystals with direct gaps over 1.2 eV, it missed the refractive index measured below the gap by 3% on average, while Abbe numbers were about a quarter too high, and absorption near the edge was often only half the measured."}, "notes": ["r²SCAN misplaces the f levels of La, so the transitions from or to them are unreliable.", "The remaining notes are on the crystal's structure and ground state.", "The gap in r²SCAN is typically 20 to 30% too narrow, by our tests."], "values": {"refractive_index_at_long_wavelengths": 1.71, "electronic_permittivity": 2.91, "refractive_index_at_589_nm": 1.73, "refractive_index_at_589_nm_by_polarisation": {"across c": 1.73, "along c": 1.72}, "birefringence_at_long_wavelengths": 0.004, "birefringence_at_589_nm": 0.004, "abbe_number": 50, "onset_of_direct_absorption_at_1_per_μm_eV": 6.6, "onset_above_band_gap_eV": 0.71, "onset_of_direct_absorption_at_10_per_μm_eV": 6.79, "direct_absorption_at_589_nm_per_μm": 0, "efficiency_of_an_ideal_solar_cell_0.5_μm_thick_by_direct_absorption_percent": 0.0}, "structure": {"cell": {"a": 6.167, "c": 8.587}, "sites": [["Cs", "1a", 0, 0, 0], ["Cs", "2d", "1/3", "2/3", 0.2559], ["La", "1b", 0, 0, 0.5], ["As", "2d", "1/3", "2/3", 0.7298], ["O", "2d", "1/3", "2/3", 0.9233], ["O", "6i", 0.1837, 0.8163, 0.6604]], "relaxed_in": "r²SCAN", "starting_structure": "a calculated one from the Alexandria database"}, "ground_state": {"method": "r²SCAN", "program": "dft", "energy_above_hull_meV_per_atom": 0, "magnetic_order": "none"}, "notes_on_the_results": {"notes": ["Every transition is moved up by 1.02 eV, which makes the least direct gap 5.89 eV, as in HSE06. That is also its band gap.", "The transition across r²SCAN's least direct gap, at Γ, is weak: its Kane energy 2|p|²/m is 0.12 eV, as a mean over polarisations (0.18 across c and 0.00 along c). That is summed over the 2 transitions within about 0.03 eV of the lowest. The first transition at that point whose mean Kane energy is 1 eV or more lies 1.01 eV higher.", "Direct absorption that is under 1 per μm, but can still matter in a thick piece, begins at the least direct gap of 5.89 eV.", "Some polarisation reaches 1 per μm at 6.59 eV, and at 6.74 eV all of them do, a spread of 0.16 eV. By axis, it is first reached at 6.59 eV across c and 6.74 eV along c.", "Up to 13 eV, the mean ε₂, smoothed by 0.1 eV, has peaks of 4.1 at 8.0 eV and 2.6 at 10.3 eV.", "The onsets share the error of HSE06's gap. In our tests on crystals other than halides to which it gave 4 to 6 eV, HSE06 missed 14 measured band gaps by 0.4 eV on average, nearly always too narrow, and 28 edges of absorption by as much, either way."]}, "run_times": {"this_property": ["HSE06 single point with band energies (14 atoms, 18 k-points, bands at 3 k-points): 16 s on 16 vCPUs (AMD EPYC).", "r²SCAN single point with independent-particle optics (14 atoms, 72 k-points, 125 bands, k·p interpolation between the k-points): 40 s on 4 vCPUs (AMD EPYC).", "r²SCAN single point with independent-particle optics (14 atoms, 72 k-points, 1 k-point for the optics, 45 empty bands): 14 s on 4 vCPUs (AMD EPYC).", "Together these used 7.9 vCPU-minutes."]}}